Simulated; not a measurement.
{"formula": "C15H8F5NO3", "space_group": "P2_1", "property": "Bader charges", "method": {"name": "r²SCAN+rVV10, with Bader's analysis of the density", "program": "our DFT code", "known_error": "In our tests on over 100 crystals, our DFT code's and VASP's mean charges of an element differed by 0.01 e in the median, and by about 0.3 e at most, in perchlorates, where our DFT code's match a calculation with all the electrons."}, "notes": ["Sites are numbered by element in the order of the structure's list, and are given only where an element's atoms differ by 0.05 e or more.", "A Bader charge is not an oxidation state: in a salt it's usually smaller, and in an alloy it also counts how the atoms share the space.", "Our own script averages the atoms' charges, and gives any maximum of the density on a bond between two like atoms of a non-metal or metalloid to those atoms.", "The remaining notes are on the crystal's structure and ground state.", "In a crystal of molecules, the gap in r²SCAN+rVV10 was typically 35 to 45% narrower than by G₀W₀ in our tests."], "values": {"mean_charges_e": {"C": 0.43, "H": 0.09, "O": -1.06, "N": -0.64, "F": -0.67}, "charges_of_unlike_sites_e": {"C1": 0.62, "C2": 0.45, "C3": 0.64, "C4": 0.11, "C5": -0.04, "C6": 2.3, "C7": -0.03, "C8": 0.64, "C9": -0.05, "C10": 0.6, "C11": 0.64, "C12": -0.01, "C13": 0.67, "C14": -0.03, "C15": -0.04, "H1": 0.1, "H2": 0.11, "H3": 0.06, "H4": 0.09, "H5": 0.06, "H6": 0.12, "H7": 0.07, "H8": 0.08, "O1": -1.23, "O2": -1.13, "O3": -0.81}, "mean_basin_volumes_Å3": {"C": 8.9, "H": 6.2, "O": 15.6, "N": 15.2, "F": 14.9}}, "structure": {"cell": {"a": 7.576, "b": 5.509, "c": 16.436, "beta": 104.61}, "sites": [["C", "2a", 0.1114, 0, 0.2583], ["C", "2a", 0.1233, 0.2248, 0.1271], ["C", "2a", 0.145, 0.9795, 0.3448], ["C", "2a", 0.1734, 0.1965, 0.2202], ["C", "2a", 0.2026, 0.8462, 0.6316], ["C", "2a", 0.2093, 0.1028, 0.0084], ["C", "2a", 0.2255, 0.889, 0.7167], ["C", "2a", 0.243, 0.1598, 0.3953], ["C", "2a", 0.2667, 0.6316, 0.6043], ["C", "2a", 0.274, 0.372, 0.2728], ["C", "2a", 0.3085, 0.3566, 0.3595], ["C", "2a", 0.3125, 0.7158, 0.7757], ["C", "2a", 0.3334, 0.7502, 0.8656], ["C", "2a", 0.3525, 0.4588, 0.6626], ["C", "2a", 0.3747, 0.4997, 0.748], ["H", "2a", -0.0119, 0.1507, 0.0999], ["H", "2a", 0.1267, 0.4149, 0.1093], ["H", "2a", 0.1345, 0.9801, 0.5863], ["H", "2a", 0.1749, 0.0543, 0.7382], ["H", "2a", 0.2494, 0.5998, 0.5377], ["H", "2a", 0.3824, 0.5984, 0.9078], ["H", "2a", 0.4016, 0.2916, 0.6417], ["H", "2a", 0.4401, 0.3648, 0.7938], ["O", "2a", 0.0987, 0.2363, 0.9656], ["O", "2a", 0.2507, 0.0866, 0.0921], ["O", "2a", 0.3153, 0.938, 0.9818], ["N", "2a", 0.2887, 0.9529, 0.8926], ["F", "2a", 0.0126, 0.828, 0.211], ["F", "2a", 0.0803, 0.792, 0.3798], ["F", "2a", 0.2732, 0.1453, 0.4784], ["F", "2a", 0.34, 0.5631, 0.2401], ["F", "2a", 0.404, 0.5278, 0.409]], "relaxed_in": "r²SCAN+rVV10", "starting_structure": "a measured one from the Crystallography Open Database"}, "ground_state": {"method": "r²SCAN+rVV10", "program": "our DFT code", "energy_above_hull_meV_per_atom": 396, "magnetic_order": "none"}, "notes_on_the_results": {"notes": ["The basins leave out 4% of the cell, where the density is under 0.001 electrons per bohr³.", "The remaining notes are on the crystal's structure and ground state.", "Its volume ends 7% smaller than in the measured structure from which it began. The calculation leaves out thermal and zero-point expansion."]}, "run_times": {"this_property": ["Our DFT code, r²SCAN+rVV10 single point with Bader charges (64 atoms, 72 k-points): 70 s on 16 vCPUs (Intel Xeon)."]}}